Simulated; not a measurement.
{"formula": "C2H6N4S2", "space_group": "C2/c", "property": "refractive index and optical absorption", "method": {"name": "r²SCAN+rVV10 by independent particles, moved to HSE06's gap, without excitons, local fields, phonons or spin–orbit coupling", "program": "dft", "known_error": "In our tests on three crystals of molecules or rare-gas atoms the refractive index was 6 to 9% too high, partly because their relaxed cells are denser than the measured ones."}, "notes": ["Local fields, which are strong in a molecule or a molecular ion, would lower the index most along its bonds, and can halve the birefringence.", "The onsets rest on HSE06's gap, which is too narrow in such crystals, and leave out excitons, which lower a real edge and so take back much of that error, or reverse it. In our two tests, that gap lay 0.3 and 0.4 eV above the measured edge of absorption.", "Coordinates of k are in the reciprocal axes of the conventional cell.", "The remaining notes are on the crystal's structure and ground state.", "In a crystal of molecules, the gap in r²SCAN+rVV10 was typically 35 to 45% narrower than by G₀W₀ in our tests."], "caution": "The crystal's structure or ground state is in some doubt; see the notes after the results.", "values": {"refractive_index_at_long_wavelengths": 1.86, "electronic_permittivity": 3.45, "refractive_index_at_589_nm": 1.91, "refractive_index_at_589_nm_by_polarisation": {"along b": 1.78, "at 35° from a": 1.81, "at 54° from c": 2.11}, "birefringence_at_long_wavelengths": 0.295, "birefringence_at_589_nm": 0.333, "abbe_number": 24, "onset_of_direct_absorption_at_1_per_μm_eV": 4.83, "onset_above_band_gap_eV": 0.14, "onset_of_direct_absorption_at_10_per_μm_eV": 4.91, "direct_absorption_at_589_nm_per_μm": 0, "efficiency_of_an_ideal_solar_cell_0.5_μm_thick_by_direct_absorption_percent": 0.0}, "structure": {"cell": {"a": 20.8, "b": 4.442, "c": 13.78, "beta": 108.79}, "sites": [["C", "8f", 0.1084, 0.1554, 0.0005], ["C", "8f", 0.1429, 0.205, 0.2423], ["H", "8f", 0.0439, 0.2993, 0.1615], ["H", "8f", 0.0571, 0.1239, 0.5696], ["H", "8f", 0.0793, 0.4943, 0.7731], ["H", "8f", 0.1708, 0.4453, 0.9603], ["H", "8f", 0.2032, 0.3073, 0.0847], ["H", "8f", 0.1937, 0.1192, 0.689], ["N", "8f", 0.0861, 0.3647, 0.2189], ["N", "8f", 0.1029, -0.0255, 0.077], ["N", "8f", 0.1489, -0.005, 0.1745], ["N", "8f", 0.1643, 0.3169, 0.0178], ["S", "8f", 0.0444, 0.1606, 0.887], ["S", "8f", 0.2083, 0.2515, 0.3526]], "relaxed_in": "r²SCAN+rVV10", "starting_structure": "a measured one from the Crystallography Open Database"}, "ground_state": {"method": "r²SCAN+rVV10", "program": "dft", "energy_above_hull_meV_per_atom": 111, "magnetic_order": "none"}, "notes_on_the_results": {"notes": ["Every transition is moved up by 0.84 eV, which makes the least direct gap 4.83 eV, as in HSE06. The band gap in HSE06 is 4.69 eV, and without phonons nothing is absorbed between the two.", "The transition across r²SCAN+rVV10's least direct gap, at a point near k = (0.17, 0.2, −0.11), is weak: its Kane energy 2|p|²/m is 0.42 eV, as a mean over polarisations. The first transition at that point whose mean Kane energy is 1 eV or more lies 0.57 eV higher. But absorption is strong just above that gap, so the transition across the least direct gap doesn't describe the edge.", "Some polarisation reaches 1 per μm at 4.83 eV, and at 4.92 eV all of them do, a spread of 0.09 eV. The first polarisation lies at 45° from a and the last at 27° from c, 89° apart.", "Up to 12 eV, the mean ε₂, smoothed by 0.1 eV, has peaks of 5.1 at 5.4 eV, 3.4 at 6.9 eV, 3.1 at 8.8 eV and 3.5 at 10.9 eV.", "The remaining notes are on the crystal's structure and ground state.", "Its volume ends 6% smaller than in the measured structure from which it began. The calculation leaves out thermal and zero-point expansion.", "Learned potentials relaxed some other structures of this formula and put them higher, and DFT didn't calculate them, so one may still be lower."]}, "run_times": {"this_property": ["HSE06 single point with band energies (56 atoms, 10 k-points, bands at 6 k-points): 39 s on 16 vCPUs (AMD EPYC).", "r²SCAN+rVV10 single point with independent-particle optics (56 atoms, 40 k-points, 20-point k-mesh for the optics, 234 bands, k·p interpolation between the k-points): 42 s on 16 vCPUs (AMD EPYC).", "r²SCAN+rVV10 single point with independent-particle optics (56 atoms, 40 k-points, 1 k-point for the optics, 87 empty bands): 31 s on 16 vCPUs (AMD EPYC).", "Together these used 30 vCPU-minutes."]}}